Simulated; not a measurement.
{"material": "amorphous Zn₃₉Sn₃₇In₂₄ oxide", "family": "amorphous oxide semiconductors", "design": {"base": "Zn", "second": "Sn", "second_percent": 37, "third": "In", "third_percent": 24, "fourth": null, "fourth_percent": 0}, "nominal_atomic_percent": {"In": 9.64, "O": 59.84, "Sn": 14.86, "Zn": 15.66}, "method": "One cell of this glass, which learned potentials quenched from the melt and DFT then relaxed. One cell's values scatter about the glass's. Springs kept the hot anions from pairing. So fast a quench leaves more disorder than a real glass has, and the composition may really crystallise or unmix. VASP then calculated the cells in r²SCAN+rVV10 at one k-point, without spin. A cell counts as relaxed if no force is over 0.15 eV/Å. A learned potential proposes how the ions follow a strain or a field, and directions in which it slides are pinned. That can leave one cell's modulus a fifth too high. The moduli are Voigt's averages, an upper bound. Neighbours are counted within 1.32 times the cation's usual distance to its three nearest anions, and their means are over the cations. The mean bond length averages each kind of bond's median. The formation energy is from the elements' crystals and molecules, whose runs had their own cutoff and k-meshes, with no correction. The electrons' responses are plain r²SCAN's. The spectrum is of independent electrons on a finer mesh, with the empty bands raised by HSE06's shift. Tauc's line is fitted where α is 30,000 to 200,000 per cm, and no gap is given where it ends well below the cells' lowest transitions. The index is at 633 nm, from ε∞ in a finite field, with that spectrum's dispersion.", "check_against_measurements": {"summary": "Against measurements on dense films and bulk glasses of oxides and oxynitrides, this method's mean error, and its root-mean-square error in a change, were: density 1% low and 5% (45 cases); Young's modulus 18% low and 21% (29 cases); index 1% high and 3% (34 cases); dielectric constant κ 3% low and 37% (76 cases); Tauc gap 13% low and 23% (31 cases, and 1 with no value). Over amorphous materials of all sorts, they were 1% high and 2% for 50 bond lengths, and 1% high and 13% for 53 coordination numbers. No formation energy or thermal conductivity was compared.", "properties": {"density": {"bar": "met", "least_change_taken_as_resolved": "12%"}, "Young's modulus": {"bar": "missed, with an error in a change of 21% (23% among films), against a bar of 11% and 64% for predicting no change", "least_change_taken_as_resolved": "26%"}, "refractive index": {"bar": "missed, with an error in a change of 4.1% among films, against a bar of 3.5% and 19% for predicting no change", "least_change_taken_as_resolved": "7%"}, "dielectric constant κ": {"bar": "missed, with an error in a change of 37% (45% among films), against a bar of 15% and 90% for predicting no change", "least_change_taken_as_resolved": "57%"}, "mean bond length": {"bar": "missed, with an error in a change of 2.7% among films, against a bar of 2% and 22% for predicting no change", "least_change_taken_as_resolved": "4%"}, "mean coordination number": {"bar": "missed, with an error in a change of 13% (15% among films), against a bar of 10% and 69% for predicting no change", "least_change_taken_as_resolved": "17%"}}}, "atoms_in_the_cell": {"In": 8, "O": 57, "Sn": 15, "Zn": 15}, "density_g_per_cm3": 6.385, "youngs_modulus_gpa": 86.261, "mean_coordination": 5.105, "mean_bond_length_angstrom": 2.053, "formation_energy_ev_per_atom": -1.688, "bulk_modulus_gpa": 108.213, "shear_modulus_gpa": 31.548, "failures": [], "structure_from_the_learned_potential": {"cubic_cell_side_angstrom": 10.62, "positions_angstrom": {"In": [[10.054, 0.671, 5.845], [9.995, 4.502, 1.618], [6.423, 7.216, 0.946], [9.38, 2.117, 9.048], [3.134, 0.173, 5.399], [0.856, 1.614, 0.82], [1.272, 4.637, 9.566], [6.74, 2.086, 0.701]], "O": [[3.471, 1.788, 3.974], [10.507, 3.231, 10.45], [2.953, 10.085, 2.443], [8.489, 7.169, 4.895], [8.156, 3.269, 1.665], [3.809, 1.628, 6.752], [3.493, 7.637, 7.694], [7.472, 4.726, 7.219], [1.079, 0.538, 4.57], [7.152, 8.913, 10.596], [1.504, 3.453, 5.539], [0.201, 7.703, 7.72], [5.202, 10.102, 4.775], [8.082, 7.605, 7.849], [7.823, 5.706, 10.094], [4.509, 0.661, 9.212], [6.7, 4.039, 4.528], [5.187, 2.833, 2.223], [0.195, 2.681, 2.521], [9.634, 2.366, 7.076], [0.539, 5.507, 3.281], [9.584, 10.042, 7.574], [8.476, 0.509, 9.994], [1.737, 6.032, 5.857], [7.21, 2.627, 9.142], [5.776, 7.128, 5.68], [3.948, 4.617, 5.143], [0.226, 8.318, 5.04], [3.057, 8.718, 5.023], [1.748, 9.876, 7.085], [2.266, 3.259, 8.415], [4.467, 8.131, 0.413], [0.866, 0.845, 9.376], [6.236, 8.302, 2.834], [1.071, 7.991, 2.423], [8.768, 1.776, 4.66], [5.498, 0.465, 1.101], [7.904, 0.461, 2.161], [5.483, 6.475, 9.037], [1.921, 8.544, 9.975], [6.203, 9.586, 7.726], [2.87, 2.061, 0.647], [10.392, 5.073, 8.157], [9.011, 8.61, 2.476], [8.351, 9.84, 5.282], [9.786, 8.554, 10.038], [5.702, 5.51, 1.794], [4.964, 3.769, 7.715], [0.064, 10.502, 1.473], [5.36, 3.646, 10.357], [0.014, 5.995, 0.078], [8.658, 5.934, 2.338], [3.632, 6.895, 3.182], [9.213, 4.636, 5.189], [6.759, 1.681, 6.523], [2.933, 5.482, 10.534], [2.806, 4.152, 2.575]], "Sn": [[2.43, 5.48, 4.013], [0.645, 9.543, 8.779], [4.839, 8.173, 4.206], [3.966, 1.139, 2.113], [5.504, 7.729, 7.531], [8.852, 9.823, 0.893], [8.076, 3.178, 5.902], [5.506, 1.858, 8.025], [6.447, 4.675, 8.953], [9.247, 8.326, 6.324], [3.176, 3.569, 6.67], [9.938, 7.11, 3.446], [9.366, 6.539, 9.101], [1.871, 7.935, 6.417], [4.158, 4.383, 1.14]], "Zn": [[9.002, 1.902, 2.829], [0.677, 7.749, 0.603], [1.518, 2.454, 3.9], [7.33, 5.764, 5.482], [1.024, 9.833, 3.102], [4.933, 3.307, 4.112], [6.649, 10.483, 5.938], [3.401, 7.199, 9.644], [0.129, 4.702, 6.258], [7.581, 9.571, 3.465], [2.761, 1.515, 9.21], [3.07, 8.252, 1.791], [7.891, 9.556, 8.791], [5.21, 9.793, 10.366], [7.213, 4.666, 2.739]]}}, "structure_relaxed_by_dft": {"cubic_cell_side_angstrom": 10.609, "positions_angstrom": {"In": [[10.04, 0.699, 5.837], [9.956, 4.491, 1.606], [6.464, 7.188, 0.97], [9.378, 2.129, 9.042], [3.116, 0.187, 5.394], [0.885, 1.611, 0.828], [1.264, 4.635, 9.56], [6.749, 2.061, 0.704]], "O": [[3.471, 1.792, 3.985], [10.507, 3.226, 10.451], [2.934, 10.084, 2.43], [8.482, 7.164, 4.896], [8.152, 3.259, 1.662], [3.796, 1.616, 6.765], [3.498, 7.611, 7.677], [7.463, 4.742, 7.208], [1.073, 0.538, 4.572], [7.159, 8.893, 10.579], [1.481, 3.38, 5.586], [0.197, 7.684, 7.715], [5.195, 10.127, 4.723], [8.057, 7.612, 7.831], [7.815, 5.693, 10.084], [4.514, 0.649, 9.223], [6.677, 4.047, 4.535], [5.203, 2.822, 2.229], [0.204, 2.685, 2.513], [9.616, 2.375, 7.069], [0.526, 5.496, 3.249], [9.584, 10.044, 7.573], [8.46, 0.524, 9.99], [1.718, 6.019, 5.835], [7.209, 2.621, 9.123], [5.761, 7.146, 5.667], [3.913, 4.614, 5.134], [0.232, 8.315, 5.036], [3.062, 8.72, 5.028], [1.763, 9.858, 7.096], [2.273, 3.262, 8.423], [4.491, 8.095, 0.417], [0.871, 0.844, 9.378], [6.252, 8.276, 2.838], [1.077, 7.971, 2.434], [8.729, 1.771, 4.652], [5.502, 0.443, 1.115], [7.892, 0.465, 2.156], [5.483, 6.46, 9.016], [1.929, 8.528, 9.984], [6.191, 9.607, 7.695], [2.894, 2.083, 0.66], [10.362, 5.055, 8.153], [9.006, 8.606, 2.474], [8.347, 9.841, 5.28], [9.782, 8.548, 10.033], [5.68, 5.491, 1.786], [4.955, 3.76, 7.709], [0.052, 10.506, 1.484], [5.357, 3.621, 10.342], [10.609, 5.988, 0.076], [8.609, 5.94, 2.311], [3.63, 6.907, 3.169], [9.212, 4.63, 5.16], [6.745, 1.7, 6.51], [2.931, 5.463, 10.521], [2.79, 4.145, 2.572]], "Sn": [[2.423, 5.504, 3.981], [0.655, 9.531, 8.782], [4.833, 8.188, 4.187], [3.979, 1.135, 2.128], [5.518, 7.734, 7.529], [8.843, 9.815, 0.888], [8.062, 3.192, 5.889], [5.505, 1.841, 8.021], [6.439, 4.657, 8.941], [9.242, 8.33, 6.316], [3.167, 3.56, 6.669], [9.909, 7.091, 3.439], [9.347, 6.539, 9.084], [1.87, 7.92, 6.41], [4.148, 4.35, 1.132]], "Zn": [[9.025, 1.88, 2.825], [0.665, 7.731, 0.617], [1.518, 2.473, 3.894], [7.298, 5.776, 5.467], [1.001, 9.811, 3.115], [4.926, 3.302, 4.118], [6.643, 10.509, 5.89], [3.422, 7.172, 9.635], [0.124, 4.667, 6.256], [7.573, 9.574, 3.464], [2.767, 1.505, 9.192], [3.061, 8.252, 1.749], [7.878, 9.578, 8.769], [5.217, 9.763, 10.366], [7.182, 4.637, 2.733]]}}, "run_times": ["melt and quench on the learned potential PET-MAD-S 1.6 (with VASP's single points, to correct its pressure), 6 runs (95 to 102 atoms): 2,970 to 4,935 s each on 16 vCPUs (AMD EPYC, Intel Xeon).", "r²SCAN+rVV10 relaxation in VASP, 6 runs (95 to 102 atoms): 1,086 to 2,755 s each on 16 vCPUs (AMD EPYC, Intel Xeon).", "r²SCAN response to a field in VASP, 4 runs (102 atoms): 2,372 to 4,824 s each on 16 vCPUs (AMD EPYC, Intel Xeon).", "r²SCAN+rVV10 force constants in VASP, 4 runs (102 atoms): 1,274 to 5,323 s each on 16 vCPUs (AMD EPYC).", "r²SCAN+rVV10 elastic constants in VASP, with no result: 2,643 s on 16 vCPUs (Intel Xeon).", "HSE06 levels in VASP, 4 runs (102 atoms): 206 to 982 s each on 16 vCPUs (AMD EPYC, Intel Xeon).", "r²SCAN optical spectrum in VASP, 4 runs (102 atoms): 1,993 to 3,110 s each on 16 vCPUs (AMD EPYC, Intel Xeon).", "r²SCAN+rVV10 elastic constants in VASP, 5 runs (95 to 102 atoms): 1,917 to 14,161 s each on 16 vCPUs (AMD EPYC)."]}